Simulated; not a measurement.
{"series": "Sc on Ta's site in different crystals", "what_changes": "the host, in order of its band gap", "about": "These values are gathered from the members' own records, and the series may have further members that aren't given here. A pair of members is compared in the methods that have both. The methods disagree on it if two put it in opposite orders, each by more than any stated margin, and it's otherwise too close to tell if one is within that margin. Signs are counted likewise. A percentage is null where the mean size is within the margin. Agreement between methods doesn't show that they're right.", "quantities": [{"quantity": "the acceptor level, at which it turns negative, in eV above the valence-band top", "methods_and_checks": ["Each member is one guest atom in a supercell at one k-point, corrected for the cell's size, and usually by a larger cell in r²SCAN, which in narrow gaps has four. With VASP its structures were searched for in PBEsol and relaxed in r²SCAN, with rVV10 where that is named. The hybrids HSE06 and DD-RSH-CAM, in our DFT code, start mainly from those and from each other's, and r²SCAN's levels are set against HSE06's band edges, so the three aren't independent. Spin–orbit coupling is left out. Where an element has several sites, members may be on different ones. A value that isn't settled is left out, and the members' own records have further doubts. On 104 measured levels r²SCAN was 14% of the gap off on average, which passed our mark. It missed on 3d metals on a site and in Ge. On 105 measured levels HSE06 was 13% of the gap off on average, which passed our mark. It missed on 3d metals on a site, on interstitials and in Ge. On 98 measured levels DD-RSH-CAM was 16% of the gap off on average, which passed our mark. It missed on 3d metals on a site, on interstitials, in Ge, on single acceptors, on interstitial hydrogen and on 3d metals. The tests of the method as it's run here weren't blind: the calculation, and our rules for which values count, were refined after results on those cases had been seen, though nothing was fitted to them. In earlier blind tests against measurement, all three passed our mark on hydrogen and missed it on single donors, and r²SCAN passed it on 3d metals and missed it on single acceptors. A level in the gap is never negative, so the tally of signs says nothing here."], "members": [{"member": "Ta3N5 (Cmcm)", "note": "It is (+2/−2) in each method.", "r²SCAN": 0.84, "HSE06": 0.95, "DD-RSH-CAM": 1.03}, {"member": "Ta2O5 (C2/c)", "note": "It is (0/−2) in HSE06.", "r²SCAN": 0.93, "HSE06": 1.16, "DD-RSH-CAM": 1.64}], "agreement": {"margin": 0.05, "all methods": {"on_each_member's_sign": {"agree": 2, "disagree": 0}, "on_each_pair's_order": {"agree": 1, "disagree": 0}}, "HSE06 against r²SCAN": {"on_each_member's_sign": {"agree": 2, "disagree": 0}, "on_each_pair's_order": {"agree": 1, "disagree": 0}, "mean_difference": 0.17, "mean_absolute_difference_as_percent_of_the_mean_size": 19.2, "mean_absolute_difference_in_changes_between_members_as_percent_of_their_mean_size": 133.3}, "DD-RSH-CAM against r²SCAN": {"on_each_member's_sign": {"agree": 2, "disagree": 0}, "on_each_pair's_order": {"agree": 1, "disagree": 0}, "mean_difference": 0.45, "mean_absolute_difference_as_percent_of_the_mean_size": 50.8, "mean_absolute_difference_in_changes_between_members_as_percent_of_their_mean_size": 577.8}}}, {"quantity": "formation energy from the elements at 0 K, with the Fermi level in mid-gap, in eV", "methods_and_checks": ["The guest comes from its element at 0 K, and any atom that it replaces returns to its own, so no compound limits their chemical potentials. The Fermi level is in the middle of HSE06's gap, and each method has its own lowest charge there. The elements have r²SCAN's structures and magnetic orders in each method, but for weak moments and moves worth under 0.05 eV, and any change that r²SCAN found in a larger supercell is added in each. Unless it's noted otherwise, the r²SCAN and rev-vdW-DF2 values are VASP's, shifted by our DFT code's difference from it on single points in r²SCAN. The HSE06 value comes from the same code and supercells as its levels, with no dispersion forces. The rev-vdW-DF2 value comes from single points in VASP on r²SCAN's structures and spins, at each charge within 0.5 eV of the lowest in r²SCAN. HSE06's and rev-vdW-DF2's formation energies haven't been checked against measurements."], "members": [{"member": "Ta3N5 (Cmcm)", "note": "HSE06's value rests on elemental Sc and Ta, and a hybrid is poorly suited to a metal with partly filled d bands.", "r²SCAN": 0.39, "HSE06": 0.47, "rev-vdW-DF2": 0.12}, {"member": "SrBi2Ta2O9 (Cmc2_1)", "note": "HSE06's value rests on elemental Sc and Ta, and a hybrid is poorly suited to a metal with partly filled d bands.", "r²SCAN": 1.49, "HSE06": 1.37, "rev-vdW-DF2": 1.31}, {"member": "Ta2O5 (C2/c)", "note": "HSE06's value rests on elemental Sc and Ta, and a hybrid is poorly suited to a metal with partly filled d bands.", "r²SCAN": 1.0, "HSE06": 0.91, "rev-vdW-DF2": 0.83}, {"member": "LiTaO3 (R3c)", "note": "HSE06's value rests on elemental Sc and Ta, and a hybrid is poorly suited to a metal with partly filled d bands.", "r²SCAN": 1.17, "HSE06": 1.12, "rev-vdW-DF2": 1.02}], "agreement": {"margin": 0.1, "all methods": {"on_each_member's_sign": {"agree": 4, "disagree": 0}, "on_each_pair's_order": {"agree": 6, "disagree": 0}}, "HSE06 against r²SCAN": {"on_each_member's_sign": {"agree": 4, "disagree": 0}, "on_each_pair's_order": {"agree": 6, "disagree": 0}, "mean_difference": -0.045, "mean_absolute_difference_as_percent_of_the_mean_size": 8.4, "mean_absolute_difference_in_changes_between_members_as_percent_of_their_mean_size": 18.4}, "rev-vdW-DF2 against r²SCAN": {"on_each_member's_sign": {"agree": 4, "disagree": 0}, "on_each_pair's_order": {"agree": 6, "disagree": 0}, "mean_difference": -0.192, "mean_absolute_difference_as_percent_of_the_mean_size": 19.0, "mean_absolute_difference_in_changes_between_members_as_percent_of_their_mean_size": 10.7}}}]}